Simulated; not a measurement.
{"formula": "Sc3Fe4Ge4", "space_group": "Immm", "property": "magnetic moments under pressure", "method": {"name": "r²SCAN, from cells of slightly less and more volume with the shape and atoms relaxed, at 0 K", "program": "dft", "known_error": "In our tests of r²SCAN on three strongly magnetic metals, the net moment's fall with pressure was within 12% of the measured one in two of them, but three times too small in YFe₂, and in 29 crystals whose d ln m/d ln V was 1 or more, another meta-GGA found no magnetic order in half, and typically differed by a factor of two in the rest."}, "notes": ["The remaining notes are on the crystal's structure and ground state.", "r²SCAN puts the magnetic metals Cr, Fe and Co too low in energy beside many of their compounds, so one that has been made can seem unstable, most of all where that element is among its competing phases.", "r²SCAN can give a metal moments that are too large, or that the real one lacks, and can choose the wrong order."], "caution": "Some of these results are doubtful; see the notes after them.", "values": {"log_moment_slope_with_log_volume": 0.9, "hydrostatic_bulk_modulus_GPa": 113}, "structure": {"cell": {"a": 4.028, "b": 6.714, "c": 12.929}, "sites": [["Sc", "2a", 0, 0, 0], ["Sc", "4j", 0.5, 0, 0.375], ["Fe", "8l", 0, 0.3198, 0.6764], ["Ge", "4h", 0, 0.1966, 0.5], ["Ge", "4i", 0, 0, 0.2249]], "relaxed_in": "r²SCAN", "starting_structure": "a calculated one, made by putting other elements into a structure from the Materials Project or the Crystallography Open Database and relaxing it with the learned potential PET-OMat"}, "ground_state": {"method": "r²SCAN", "program": "dft", "energy_above_hull_meV_per_atom": 27, "magnetic_order": "antiferromagnetic"}, "notes_on_the_results": {"notes": ["With 2% less and more volume (steps of 0.02 in ln V), and the shape and atoms relaxed, in the same magnetic order, the pressure changes by +2.35 and −2.16 GPa, which is a bulk modulus of 113 GPa. Each 1% of volume changes a by 0.33%, b by 0.34% and c by 0.33%.", "The integral of the spin density's size, which is 1.07 μB per atom, changes by −1.83% when squeezed and by +1.76% when stretched, so d ln m/d ln V is 0.90.", "Its elastic constants didn't settle whether the structure is mechanically stable, and these results are for it with its symmetry kept.", "The remaining notes are on the crystal's structure and ground state.", "In its magnetic order, a distortion shifts atoms by up to 0.01 Å, which is averaged out in the structure that is given."]}, "run_times": {"this_property": ["r²SCAN relaxation in a fixed cell, 7 runs (22 atoms, 256 k-points, spin-polarised): from 62 s (2 steps) to 4.0 min (3 steps) on 16 vCPUs, summing to 15 min."]}}